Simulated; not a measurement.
{"formula": "LaAg2Sn", "space_group": "Fm-3m", "property": "Mössbauer parameters", "of": {"nucleus": "119Sn"}, "method": {"name": "r²SCAN", "program": "dft", "known_error": "In our tests its isomer shifts missed 27 measured ones by 0.12 mm/s on average, and its splittings were typically a quarter off, and too large for tin(II)."}, "notes": ["The parameters are for atoms at rest. Velocities are for the γ ray of 23.87 keV.", "The isomer shift is against CaSnO₃ or SnO₂, from the density at the nucleus by a straight line that is fitted to the measured shifts of 27 sites. How well it ranks similar crystals hasn't been tested.", "The values leave out spin–orbit coupling."], "structure": {"cell": {"a": 7.204}, "sites": [["La", "4a", 0, 0, 0], ["Ag", "8c", 0.25, 0.25, 0.25], ["Sn", "4b", 0.5, 0.5, 0.5]], "relaxed_in": "r²SCAN", "starting_structure": "a calculated one from the Materials Project"}, "values": {"sites": {"Sn": {"isomer_shift_mm_per_s": 1.88, "quadrupole_splitting_mm_per_s": 0}}}, "ground_state": {"method": "r²SCAN", "program": "dft", "energy_above_hull_meV_per_atom": 129, "magnetic_order": "none"}, "notes_on_the_results": {"notes": ["By Löwdin's projections, Sn's valence shell holds 1.49 s and 3.20 p electrons. These counts move charge from anions to cations, so they compare only between sites with like neighbours, and to about 0.03 electron. In a few test crystals an s electron was worth about +3.6 mm/s of shift, and a p electron −0.4."]}, "run_times": {"this_property": ["r²SCAN single point with electric field gradients, 2 runs (4 atoms): 15 s (16×16×16 k-mesh) and 29 s (22×22×22 k-mesh) on 4 vCPUs (AMD EPYC).", "r²SCAN single point (4 atoms, 13×13×13 k-mesh): 11 s on 4 vCPUs (AMD EPYC).", "Together these used 3.7 vCPU-minutes."]}}